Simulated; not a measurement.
{"formula": "Sr4Hf3TiO12", "space_group": "P-1", "property": "Seebeck coefficient against doping and temperature", "of": {"carriers": "electrons"}, "method": {"name": "Boltzmann equation at a constant relaxation time, on r²SCAN's bands with spin–orbit coupling", "program": "The DFT code and BoltzTraP2 26.3.1", "known_error": "In our only tests with gaps over 1 eV in r²SCAN, on three oxides and TiCoSb, whose gaps reach 2.2 eV, it fell short of all 14 measured coefficients, typically by a third. Our checks add no k-points between the lines that a note describes, so a value can occasionally be off by several times what they show, above all where many bands cross near an edge, as in a supercell."}, "notes": ["Each mass is that of one parabolic band with as many electrons and the same conductivity or Seebeck coefficient.", "While one sign of carrier conducts, the coefficient depends on how the relaxation time changes with energy, and not on its length. The second set of values has scattering in proportion to the density of states, which in doped crystals missed measurements by more, nearly always falling short, and sometimes had the wrong sign.", "The highest power factor is sought among the dopings of 10¹⁷ to 10²¹ per cm³ that give the coefficient the carriers' own sign, and leave the Fermi level within 0.5 eV of the gap.", "Doping only moves the Fermi level in the static crystal's bands, which is crude at 10²¹ per cm³. Phonon drag and polarons are left out, and whether the crystal can be so doped or so heated isn't calculated.", "The remaining notes are on the crystal's structure and ground state.", "In a wide-gap oxide of Ti, V, Nb, Ta, Mo or W, the gap in r²SCAN is typically 0 to 15% below the measured edge of absorption, by our tests."], "caution": "Some of these results are doubtful; see the notes after them.", "values": {"net_doping_per_cm3": [1e+18, 1e+19, 1e+20, 1e+21], "seebeck_coefficient_microvolt_per_K": {"300 K": [-547, -349, -153, -22], "600 K": [-608, -410, -212, -54], "900 K": [-649, -450, -254, -89]}, "seebeck_coefficient_with_scattering_by_density_of_states_microvolt_per_K": {"300 K": [-540, -342, -147, -4], "600 K": [-596, -398, -199, -9], "900 K": [-625, -426, -227, -28]}, "seebeck_coefficient_by_axis_microvolt_per_K": {"best conducting": {"300 K": [-547, -349, -153, -21], "600 K": [-608, -409, -212, -47], "900 K": [-645, -447, -250, -77]}, "second": {"300 K": [-548, -349, -154, -21], "600 K": [-608, -410, -212, -49], "900 K": [-646, -448, -251, -79]}, "third": {"300 K": [-466, -268, -79, -440], "600 K": [-890, -700, -577, -376], "900 K": [-1028, -829, -625, -328]}}, "conductivity_over_relaxation_time_1e18_per_ohm_m_s": {"300 K": [0.03, 0.3, 3.0, 22], "600 K": [0.028, 0.28, 2.8, 21], "900 K": [0.026, 0.26, 2.5, 19]}, "conductivity_over_relaxation_time_by_axis_1e18_per_ohm_m_s": {"best conducting": {"300 K": [0.047, 0.47, 4.6, 35], "600 K": [0.044, 0.44, 4.3, 32], "900 K": [0.04, 0.4, 3.9, 29]}, "second": {"300 K": [0.043, 0.43, 4.2, 32], "600 K": [0.041, 0.41, 4.0, 30], "900 K": [0.037, 0.37, 3.6, 27]}, "third": {"300 K": [0.00011, 0.001, 0.0062, 0.14], "600 K": [0.00011, 0.0011, 0.011, 1.3], "900 K": [0.00059, 0.006, 0.069, 2.6]}}, "fermi_level_above_the_conduction_band_bottom_eV": {"300 K": [-0.11, -0.05, 0.03, 0.28], "600 K": [-0.26, -0.14, -0.01, 0.26], "900 K": [-0.43, -0.25, -0.06, 0.23]}, "conductivity_mass_in_electron_masses": {"300 K": [0.93, 0.93, 0.95, 1.3], "600 K": [1.0, 1.0, 1.0, 1.3], "900 K": [1.1, 1.1, 1.1, 1.5]}, "seebeck_mass_in_electron_masses": {"300 K": [1.5, 1.5, 1.4, 0.72], "600 K": [1.2, 1.2, 1.2, 0.92], "900 K": [1.1, 1.1, 1.1, 1.0]}, "highest_power_factor_over_relaxation_time_1e10_W_per_m_K2_s": {"300 K": 7.0, "600 K": 13, "900 K": 19}, "doping_at_that_power_factor_per_cm3": {"300 K": 8e+19, "600 K": 2e+20, "900 K": 3e+20}, "seebeck_coefficient_at_that_power_factor_microvolt_per_K": {"300 K": -169, "600 K": -171, "900 K": -169}, "gap_of_these_bands_eV": 3.18}, "structure": {"cell": {"a": 5.714, "b": 5.716, "c": 8.1, "alpha": 90.03, "beta": 90.09, "gamma": 89.94}, "sites": [["Sr", "2i", 0.0183, 0.5019, 0.7429], ["Sr", "2i", 0.4837, 1.0018, 0.2575], ["Hf", "1a", 0, 0, 0], ["Hf", "1b", 0, 0, 0.5], ["Hf", "1e", 0.5, 0.5, 0], ["Ti", "1h", 0.5, 0.5, 0.5], ["O", "2i", 0.0123, 0.9411, 0.251], ["O", "2i", 0.2053, 0.2952, 0.0282], ["O", "2i", 0.2434, 0.2693, 0.4732], ["O", "2i", 0.2693, 0.7561, 0.529], ["O", "2i", 0.2952, 0.7946, 0.9691], ["O", "2i", 0.5064, 0.5541, 0.2579]], "relaxed_in": "r²SCAN", "starting_structure": "a calculated one from the Materials Project"}, "ground_state": {"method": "r²SCAN", "program": "dft", "energy_above_hull_meV_per_atom": 12, "magnetic_order": "none"}, "notes_on_the_results": {"notes": ["The bands have a gap of 3.18 eV, against a gap of 3.19 eV without spin–orbit coupling.", "Within 0.3 eV of their bottom, the conduction bands have minima at Γ (one valley).", "The sums count the calculated bands' states within 1.2 eV of the band edges, with BoltzTraP2's limit on the Fermi function's argument (fd._FD_XMAX) set to 60. For the second set, our script finds the mean squared velocity at each energy in bins of 0.005 meV, on up to eight randomly shifted k-meshes.", "BoltzTraP2 interpolated the bands from 1,178 k-points that symmetry leaves distinct, and misses further points near the edges by about 1 meV. The crystal's lattice planes lie up to 8.1 Å apart, so each k-point near a band edge was put on a line of 12 across the zone, at right angles to those planes. As a check, the sums were repeated with lines of half as many, and with a Fourier series that is smoother from one line to the next, each time with other random shifts. That changes the given tables of Seebeck coefficients and conductivities by 2% or less, with a coefficient's size taken as at least 86 μV/K and at most 500.", "The values without an axis are for grains of all orientations side by side. In so low a symmetry the axes are the conductivity's principal ones, which are found anew at each doping and temperature. It can conduct under 5% as well along the third as it does at best, so the coefficient there is of little use."]}, "run_times": {"this_property": ["r²SCAN+SOC single point with band energies, 4 runs (20 atoms, 36 k-points): from 94 s (bands at 76 k-points) to 3.2 min (bands at 144 k-points) on 16 vCPUs, summing to 9.7 min.", "r²SCAN+SOC single point with band energies, 4 runs (20 atoms, 36 k-points): from 2.1 min to 3.8 min (both of those: bands at 167 k-points) on 16 vCPUs (Intel Xeon), summing to 11 min.", "BoltzTraP2, band interpolation and Boltzmann transport, 3 runs (20 atoms, 18 bands): from 26 s (1,178 irreducible k-points) to 49 s (695 irreducible k-points) on 4 vCPUs (AMD EPYC), summing to 2.0 min.", "BoltzTraP2, band interpolation and search for valleys (20 atoms, 18 bands, 515 irreducible k-points): 7 s on 4 vCPUs (AMD EPYC).", "Together these used 5.7 vCPU-hours."]}}